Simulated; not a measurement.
{"formula": "MoCr7", "space_group": "R-3m", "property": "magnetic ground state among collinear orders", "method": {"name": "r²SCAN", "program": "dft", "known_error": "On metals of V to Ni other than oxides and halides in our tests, it told rightly whether a magnet has a net moment or is an antiferromagnet in 82 of 96, made strong magnets' net moments 14% too large on average, and gave moments to 13 of 22 that have no magnetic order. Its competing phases and elements may have used any of our builds. Put on one zero, their energies agreed within 0.13 meV per atom in nine of ten, but about one magnetic run in fifty ended in another state."}, "notes": ["The moments are spins alone, and a site's is that within a sphere whose radius is about 0.4 of its atom's shortest bond.", "A label such as Cr1 counts that element's sites, in the structure's order.", "r²SCAN puts the magnetic metals Cr, Fe and Co too low in energy beside many of their compounds, so one that has been made can seem unstable, most of all where that element is among its competing phases.", "Plain r²SCAN's moments in the antiferromagnetic metals that we tested were about right where the measured ones are large, but 1 to 2 μB too high where those are about 2 μB or less. Plain r²SCAN also gives moments, small or large, to many metals that have no magnetic order.", "r²SCAN's large moments on Cr made several metals' volumes over 5% too large in our tests."], "caution": "Some of these results are doubtful; see the notes after them.", "structure": {"cell": {"a": 8.448, "c": 10.358}, "sites": [["Mo", "6c", 0, 0, 0.1256], ["Cr", "6c", 0, 0, 0.3762], ["Cr", "18h", 0.1661, 0.8339, 0.4581], ["Cr", "18h", 0.1661, 0.8339, 0.7079]], "relaxed_in": "r²SCAN", "starting_structure": "a calculated one from the Alexandria database"}, "values": {"magnetic_order": "antiferromagnetic", "kind_of_order_is_decided_in_this_method": true, "net_moment_μB_per_formula_unit": 0.0, "site_moments_μB": {"Mo": [1.01, -1.01], "Cr1": [2.41, -2.41], "Cr2": [2.4, -2.4], "Cr3": [2.5, -2.5]}, "list_of_orders": [{"order": "the ground state's order (spins opposed in all of the Cr1–Cr1 pairs at 2.56 Å and all of the Cr1–Cr2 pairs at 2.57 Å)", "energy_meV_per_magnetic_atom": -397}, {"order": "spins opposed in none of the Cr1–Cr1 pairs at 2.56 Å and 2/3 of the Cr1–Cr2 pairs at 2.57 Å (0.5 μB on Mo)", "energy_meV_per_magnetic_atom": -87}, {"order": "no moments", "energy_meV_per_magnetic_atom": 0}]}, "ground_state": {"method": "r²SCAN", "program": "dft", "energy_above_hull_meV_per_atom": 57}, "notes_on_the_results": {"notes": ["By their coarse meshes of k-points, the list's energies can be several meV off.", "Spins are opposed in all of the Cr1–Cr1 pairs at 2.56 Å and in all of the Cr1–Cr2 pairs at 2.57 Å. The spins form alternating (101) layers, 1.5 Å apart.", "This is the lowest state found from 92 collinear starts. The list's distances and energies, per Cr, are from rougher runs with fewer k-points, on one structure close to the final one. With the two compared states relaxed and with the full k-points, this state lies 257 meV per Cr below the state without moments."]}}